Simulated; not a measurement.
{"formula": "InRhCl6", "space_group": "C2", "property": "Bader charges", "method": {"name": "r²SCAN+rVV10, with Bader's analysis of the density", "program": "our DFT code", "known_error": "In our tests on over 100 crystals, our DFT code's and VASP's mean charges of an element differed by 0.01 e in the median, and by about 0.3 e at most, in perchlorates, where our DFT code's match a calculation with all the electrons."}, "notes": ["A Bader charge is not an oxidation state: in a salt it's usually smaller, and in an alloy it also counts how the atoms share the space.", "Our own script averages the atoms' charges, and gives any maximum of the density on a bond between two like atoms of a non-metal or metalloid to those atoms.", "The remaining notes are on the crystal's structure and ground state.", "In our tests on compounds of Rh, Ir, Pd, Pt or Au with oxygen or a halogen, the gap in r²SCAN+rVV10 was typically 30 to 50% narrower than HSE06's, which may itself be too wide."], "values": {"mean_charges_e": {"In": 1.71, "Rh": 1.02, "Cl": -0.46}, "mean_basin_volumes_Å3": {"In": 13.7, "Rh": 13.1, "Cl": 27.6}}, "structure": {"cell": {"a": 6.221, "b": 10.74, "c": 6.108, "beta": 109.3}, "sites": [["In", "2a", 0, 0, 0], ["Rh", "2a", 0, 0.3333, 0], ["Cl", "4c", 0.2245, 0.178, 0.239], ["Cl", "4c", 0.232, 0.3358, 0.7659], ["Cl", "4c", 0.2342, 0.4859, 0.2371]], "relaxed_in": "r²SCAN+rVV10", "starting_structure": "a calculated one from the Open Quantum Materials Database"}, "ground_state": {"method": "r²SCAN+rVV10", "program": "our DFT code", "energy_above_hull_meV_per_atom": 0, "magnetic_order": "none"}, "run_times": {"this_property": ["Our DFT code, r²SCAN+rVV10 single point with Bader charges (8 atoms, 6×6×6 k-mesh): 17 s on 4 vCPUs (AMD EPYC)."]}}